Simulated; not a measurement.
{"formula": "Zr4Ti2C3Sb3", "space_group": "C2/c", "property": "Mössbauer parameters", "of": {"nucleus": "121Sb"}, "method": {"name": "r²SCAN", "program": "dft", "known_error": "In our tests its isomer shifts missed 16 measured ones by 0.5 mm/s on average, and its quadrupole couplings missed 83 measured ones of various elements, three of them Sb's, by 10% in the median."}, "notes": ["The parameters are for atoms at rest. Velocities are for the γ ray of 37.13 keV. The coupling is eQVzz, for the ground level's tabulated quadrupole moment Q of −543 mb (Stone, IAEA, INDC(NDS)-0833, 2021). A site's number counts its element's sites in the structure's order.", "The isomer shift is against InSb, from the density at the nucleus by a straight line that is fitted to the measured shifts of 16 sites. In our tests that line put InSb itself at +0.47 mm/s, and not at zero. How well it ranks similar crystals hasn't been tested.", "Spin–orbit coupling is left out, which can move the gradients at and beside Sb. In our tests it moved some heavy elements' by next to nothing, and Bi's in Bi₂Se₃ by over half."], "structure": {"cell": {"a": 10.169, "b": 5.869, "c": 14.101, "beta": 103.87}, "sites": [["Zr", "8f", 0.1132, 0.0824, 0.0891], ["Zr", "8f", 0.2198, 0.0837, 0.4109], ["Ti", "8f", 0.0573, 0.4166, 0.9208], ["C", "4c", 0.25, 0.25, 0], ["C", "8f", 0.0802, 0.2592, 0.5], ["Sb", "4e", 0, 0.8959, 0.25], ["Sb", "8f", 0.1565, 0.4265, 0.2497]], "relaxed_in": "r²SCAN", "starting_structure": "a calculated one from the Open Quantum Materials Database"}, "values": {"sites": {"Sb1": {"isomer_shift_mm_per_s": 0.14, "quadrupole_coupling_mm_per_s": 9.68, "Vzz_1e21_V_per_m2": -22.1, "asymmetry": 0.61, "Vzz_axis": "at 38° to its shortest bond (to Ti)"}, "Sb2": {"isomer_shift_mm_per_s": 0.15, "quadrupole_coupling_mm_per_s": 9.63, "Vzz_1e21_V_per_m2": -22.0, "asymmetry": 0.62, "Vzz_axis": "at 38° to its shortest bond (to Ti)"}}, "mean_isomer_shift_mm_per_s": 0.15}, "ground_state": {"method": "r²SCAN", "program": "dft", "energy_above_hull_meV_per_atom": 68, "magnetic_order": "none"}, "notes_on_the_results": {"notes": ["By Löwdin's projections, Sb1's valence shell holds 1.61 s and 3.61 p electrons, of which the p orbital along the axis of Vzz holds 1.36 electrons, and the two across it 1.12 each on average; Sb2's valence shell holds 1.61 s and 3.61 p electrons, of which the p orbital along the axis of Vzz holds 1.36 electrons, and the two across it 1.12 each on average. These counts move charge from anions to cations, so they compare only between sites with like neighbours, and to about 0.03 electron. In our tests such counts followed large changes of a gradient, but not always those of about 10%. In a few test crystals an s electron was worth about −19 mm/s of shift, and a p electron +1."]}, "run_times": {"this_property": ["r²SCAN single point with electric field gradients, 2 runs (24 atoms): 22 s (243 k-points) and 40 s (484 k-points) on 16 vCPUs.", "r²SCAN single point (24 atoms, 243 k-points): 48 s on 16 vCPUs (Intel Xeon).", "Together these used 29 vCPU-minutes."]}}